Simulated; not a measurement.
{"formula": "Mn2AlB2", "space_group": "Cmmm", "property": "shifts of the vibrations at Γ with pressure", "method": {"name": "harmonic modes at Γ, from force constants by displacements in r²SCAN, in cells with 2% less and more volume, with the shape and atoms relaxed, in the same magnetic order", "program": "The DFT code, with our own scripts for the modes and their slopes", "known_error": "In our only test on a metal, Sb, the slope was nearly twice the measured one, while in 14 insulators without moments, half of 62 measured slopes, all under 10 cm⁻¹ per GPa, were met within 0.4."}, "notes": ["A Grüneisen parameter is −d ln ν/d ln V, and a slope is that times the frequency over the bulk modulus, both at zero pressure and 0 K.", "In our tests, two codes' Grüneisen parameters differed by up to 0.15 for lines above 170 cm⁻¹, and mostly by up to 0.4 for those from 90 to 150, and none under 90 was compared.", "The k-points can move a metal's low modes far: in our tests a denser mesh raised one by half in one metal, and made a large imaginary one real in another.", "The remaining notes are on the crystal's structure and ground state.", "r²SCAN can give a metal moments that are too large, or that the real one lacks, and can choose the wrong order."], "caution": "Some of these results are doubtful; see the notes after them.", "values": {"highest_mode_slope_cm-1_per_GPa": 2.7, "highest_mode_gruneisen_parameter": 0.4, "least_gruneisen_parameter_of_modes_from_50_cm-1": 0.4, "modes": [{"frequency_cm-1": 229, "symmetry": "B3g", "allowed_in": "Raman", "gruneisen_parameter": 1.49, "slope_cm-1_per_GPa": 2.6, "kinetic_energy_and_motion": "Mn 100%"}, {"frequency_cm-1": 238, "symmetry": "B1g", "allowed_in": "Raman", "gruneisen_parameter": 1.76, "slope_cm-1_per_GPa": 3.2, "kinetic_energy_and_motion": "Mn 99%"}, {"frequency_cm-1": 274, "symmetry": "Ag", "allowed_in": "Raman", "gruneisen_parameter": 1.13, "slope_cm-1_per_GPa": 2.4, "kinetic_energy_and_motion": "Mn 99%"}, {"frequency_cm-1": 367, "symmetry": "B2u", "allowed_in": "infrared", "gruneisen_parameter": 1.35, "slope_cm-1_per_GPa": 3.8, "kinetic_energy_and_motion": "Al 68%, Mn 26%"}, {"frequency_cm-1": 476, "symmetry": "B3u", "allowed_in": "infrared", "gruneisen_parameter": 1.42, "slope_cm-1_per_GPa": 5.2, "kinetic_energy_and_motion": "B 84%, Mn 16%"}, {"frequency_cm-1": 501, "symmetry": "B3g", "allowed_in": "Raman", "gruneisen_parameter": 0.8, "slope_cm-1_per_GPa": 3.1, "kinetic_energy_and_motion": "B 100%"}, {"frequency_cm-1": 528, "symmetry": "B2u", "allowed_in": "infrared", "gruneisen_parameter": 1.86, "slope_cm-1_per_GPa": 7.6, "kinetic_energy_and_motion": "B 81%, Al 15%"}, {"frequency_cm-1": 542, "symmetry": "B1u", "allowed_in": "infrared", "gruneisen_parameter": 1.15, "slope_cm-1_per_GPa": 4.8, "kinetic_energy_and_motion": "B 83%, Mn 17%"}, {"frequency_cm-1": 679, "symmetry": "Ag", "allowed_in": "Raman", "gruneisen_parameter": 0.63, "slope_cm-1_per_GPa": 3.3, "kinetic_energy_and_motion": "B 99%; stretches B–B"}, {"frequency_cm-1": 868, "symmetry": "B1g", "allowed_in": "Raman", "gruneisen_parameter": 0.4, "slope_cm-1_per_GPa": 2.7, "kinetic_energy_and_motion": "B 99%; stretches B–B"}], "other_modes_as_cm-1_and_gruneisen_parameter": [[267, 1.05], [283, 1.15]], "bulk_modulus_GPa": 130, "percent_change_of_axes_for_1_percent_of_volume": {"a": 0.21, "b": 0.24, "c": 0.55}}, "structure": {"cell": {"a": 2.965, "b": 11.079, "c": 2.921}, "sites": [["Mn", "4i", 0, 0.1442, 0], ["Al", "2c", 0.5, 0, 0.5], ["B", "4j", 0, 0.2924, 0.5]], "relaxed_in": "r²SCAN", "starting_structure": "a measured one from the Crystallography Open Database"}, "ground_state": {"method": "r²SCAN", "program": "dft", "energy_above_hull_meV_per_atom": 0, "magnetic_order": "antiferromagnetic"}, "notes_on_the_results": {"notes": ["If it's really a metal, free electrons largely hide the infrared lines.", "A separate calculation of its harmonic spectrum, by frozen waves, found no imaginary mode at its own wavevectors."]}, "run_times": {"this_property": ["r²SCAN relaxation in a fixed cell, 6 runs (10 atoms, 1,120 k-points, spin-polarised): from 35 s to 1.7 min (both of those: 3 steps) on 16 vCPUs, summing to 5.8 min.", "r²SCAN finite-difference Γ-point phonons with their ground state, 3 runs (10 atoms, 1,120 k-points, spin-polarised): 4.3 to 8.1 min each on 16 vCPUs (AMD EPYC), summing to 20 min.", "Together these used 7.0 vCPU-hours."]}}